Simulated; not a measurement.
{"formula": "Ca5Pd2Si", "space_group": "I4/mcm", "property": "Bader charges", "method": {"name": "r²SCAN, with Bader's analysis of an all-electron density by linearised augmented plane waves (LAPW), on the structure that was relaxed by PAW", "program": "The DFT code, after a first analysis in the DFT code", "known_error": "LAPW is used since a first analysis by PAW showed a very flat density between the atoms. There a small change of the density can create, remove or multiply the electrons outside the atoms, and the DFT code warns that even a small error or strain can change an atom's charge by over 1 e. We give no figure for LAPW's own error, and these values are for one functional, one volume and one k-mesh, and for its default basis. A larger basis can still change or remove a faint maximum."}, "notes": ["A Bader charge is not an oxidation state: in a salt it's usually smaller, and in an alloy it also counts how the atoms share the space.", "Our own script averages the atoms' charges, and gives any maximum of the density on a bond between two like atoms of a non-metal or metalloid to those atoms.", "Electrons between the atoms, as in an electride, count as an atom's unless the density has a maximum there."], "caution": "The crystal's structure or ground state is in some doubt; see the notes after the results.", "structure": {"cell": {"a": 7.708, "c": 14.193}, "sites": [["Ca", "4c", 0, 0, 0], ["Ca", "16l", 0.1727, 0.6727, 0.1425], ["Pd", "8h", 0.3766, 0.8766, 0], ["Si", "4a", 0, 0, 0.25]], "relaxed_in": "r²SCAN", "starting_structure": "a calculated one from the Alexandria database"}, "values": {"mean_charges_e": {"Ca": 1.27, "Pd": -1.87, "Si": -2.6}, "mean_basin_volumes_Å3": {"Ca": 16.6, "Pd": 37.5, "Si": 52.6}}, "ground_state": {"method": "r²SCAN", "program": "dft", "energy_above_hull_meV_per_atom": 31, "magnetic_order": "ferromagnetic", "kind_of_order_is_decided_in_this_method": false}, "notes_on_the_results": {"notes": ["LAPW finds no maxima of the density that belong to no atom, but a small change of the density could create some.", "A run by PAW on the same build, with a cutoff of 700 eV, has no electrons outside the atoms, and the same charges within 0.01 e.", "The LAPW run was spin-polarised, and its cell of 16 atoms ended with an absolute magnetisation of 1.32 μB, for the first analysis's 1.32. Its warning lost_moment compares with the moments that it began with.", "The remaining notes are on the crystal's structure and ground state.", "The magnetic order is undecided, since a rougher run with opposed spins, which are slight within the atomic spheres, ended near or below parallel spins and wasn't followed up. DFT often gives a metal weak moments that the real one lacks, so this one's may not be real."]}, "run_times": {"this_property": ["r²SCAN single point with Bader charges (16 atoms, 245 k-points, spin-polarised): 48 s on 16 vCPUs (AMD EPYC).", "r²SCAN all-electron LAPW single point with Bader charges (16 atoms, 245 k-points, spin-polarised): 14 min on 4 vCPUs (Intel Xeon).", "r²SCAN single point with Bader charges (16 atoms, 245 k-points, spin-polarised, 700 eV cutoff): 2.9 min on 4 vCPUs (Intel Xeon).", "Together these used 82 vCPU-minutes."]}}